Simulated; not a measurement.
{"formula": "Ce2Ni7", "space_group": "P6_3/mmc", "property": "magnetic ground state among collinear orders", "method": {"name": "r²SCAN", "program": "dft", "known_error": "On compounds of Ce, Yb and the actinides in our tests, it told rightly whether a magnet has a net moment or is an antiferromagnet in 29 of 41, and gave moments to 30 of 43 that have no magnetic order. Its competing phases and elements may have used any of our builds. Put on one zero, their energies agreed within 0.13 meV per atom in nine of ten, but about one magnetic run in fifty ended in another state."}, "notes": ["The moments are spins alone, and a site's is that within a sphere whose radius is about 0.4 of its atom's shortest bond.", "A label such as Ce1 counts that element's sites, in the structure's order.", "Moments that are too large can reverse the polarisation's sign, as they do in iron.", "r²SCAN leaves the 4f electron of trivalent Ce at the Fermi level, which can make an insulator a metal. A partly filled 4f shell has several states in r²SCAN, and a calculation can end in one that is up to 0.1 eV per atom above the lowest.", "In our tests r²SCAN made most magnetic metals' net moments too large, a few by over half. A weak moment can be several times too large, and even a large one may not be real.", "The moment on Ce is the spin alone, without the orbital moment, which opposes the spin and is usually larger."], "caution": "Some of these results are doubtful; see the notes after them.", "structure": {"cell": {"a": 4.885, "c": 24.245}, "sites": [["Ce", "4f", "1/3", "2/3", 0.0301], ["Ce", "4f", "1/3", "2/3", 0.1747], ["Ni", "2a", 0, 0, 0], ["Ni", "4e", 0, 0, 0.168], ["Ni", "4f", "1/3", "2/3", 0.6678], ["Ni", "6h", 0.8336, 0.6672, 0.25], ["Ni", "12k", 0.1666, 0.3332, 0.5858]], "relaxed_in": "r²SCAN", "starting_structure": "a calculated one from the Materials Project"}, "values": {"magnetic_order": "ferrimagnetic", "kind_of_order_is_decided_in_this_method": false, "net_moment_μB_per_formula_unit": 0.41, "magnetisation_T": 0.038, "site_moments_μB": {"Ce1": -0.36, "Ce2": -0.46, "Ni1": 0.09, "Ni2": 0.29, "Ni3": 0.29, "Ni4": 0.39, "Ni5": 0.18}, "spin_polarisation_at_fermi_level_percent": -46, "list_of_orders": [{"order": "the ground state's order (spins opposed in none of the Ni5–Ni5 pairs at 4.39 Å and all of the Ce1–Ni5 pairs at 2.79 Å)", "energy_meV_per_magnetic_atom": 0}, {"order": "spins opposed in all of the Ni5–Ni5 pairs at 4.39 Å and all of the Ce1–Ni5 pairs at 2.79 Å (0.2 to 0.4 μB on Ce)", "energy_meV_per_magnetic_atom": 0.1}, {"order": "spins opposed in half of the Ni5–Ni5 pairs at 4.39 Å and all of the Ce1–Ni5 pairs at 2.79 Å", "energy_meV_per_magnetic_atom": 0.2}]}, "measured": ["Measured: saturation moment per atom 0.0289 μB (probably not fully saturated).", "Measured: saturation moment per atom 0.0289 μB."], "ground_state": {"method": "r²SCAN", "program": "dft", "energy_above_hull_meV_per_atom": 0}, "notes_on_the_results": {"notes": ["By their coarse meshes of k-points, the list's energies can be several meV off.", "The polarisation is averaged over about 0.1 eV, and is negative since it favours the minority spin.", "The magnetic order is undecided, since the lowest states are too close to rank with confidence. One of them has opposed spins and no net moment, and the values are for another. Spins are parallel out to 2.44 Å, and opposed in all of the Ce2–Ni2 pairs at 2.83 Å and in all of the Ce2–Ni3 pairs at 2.83 Å. That leaves out the Ni atoms with smaller moments. DFT often gives a metal weak moments that the real one lacks, so this one's may not be real.", "This is the lowest state found from 89 collinear starts. The list's distances and energies, per magnetic atom, are from rougher runs with fewer k-points, on the structure relaxed from parallel spins. Some spins of a parallel start turned over by themselves, so there is no relaxed parallel state to compare with. The list leaves out the state without moments, which lies at +4.4. The atoms that count as magnetic here are all of the Ce and half of the Ni."]}}